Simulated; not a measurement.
{"formula": "Ti12CoIn3", "space_group": "P4/mmm", "property": "electric field gradients and quadrupole couplings", "method": {"name": "r²SCAN", "program": "dft", "known_error": "In our tests on 74 crystals, none a known magnet or with a U, 83 quadrupole couplings lay typically 10% from the measured ones, but small ones can be far off, and in four salts with nearly degenerate d orbitals Fe's Mössbauer splittings were mostly 1.6 to 3 times too large."}, "notes": ["The gradients are for atoms at rest. Vzz is the tensor's principal value of largest size. A coupling is the size of eQVzz/h, for the isotope's tabulated quadrupole moment Q (Stone, IAEA, INDC(NDS)-0833, 2021). A site's number counts its element's sites in the structure's order.", "Spin–orbit coupling is left out, which can move the gradients at and beside In. In our tests it moved some heavy elements' by next to nothing, and Bi's in Bi₂Se₃ by over half.", "The gradients are those of the magnetic state, whose order, uneven filling of the orbitals or slight distortion can give a site a gradient or an asymmetry that the structure's symmetry forbids. Where it makes a site's atoms differ, the largest is given. An NQR line leaves out the hyperfine field of that order, which would split it.", "The remaining notes are on the crystal's structure and ground state.", "r²SCAN puts the magnetic metals Cr, Fe and Co too low in energy beside many of their compounds, so one that has been made can seem unstable, most of all where that element is among its competing phases.", "r²SCAN can give a metal moments that are too large, or that the real one lacks, and can choose the wrong order."], "caution": "Some of these results are doubtful; see the notes after them.", "values": {"sites": {"Ti1": {"Vzz_1e21_V_per_m2": -0.3, "asymmetry": 0.0, "isotope": "49Ti", "quadrupole_coupling_size_MHz": 1.8, "highest_NQR_line_MHz": 0.385}, "Ti2": {"Vzz_1e21_V_per_m2": -1.41, "asymmetry": 0.0, "isotope": "49Ti", "quadrupole_coupling_size_MHz": 8.39, "highest_NQR_line_MHz": 1.8}, "Ti3": {"Vzz_1e21_V_per_m2": -1.22, "asymmetry": 0.0, "isotope": "49Ti", "quadrupole_coupling_size_MHz": 7.26, "highest_NQR_line_MHz": 1.56}, "Ti4": {"Vzz_1e21_V_per_m2": -0.3, "asymmetry": 0.36, "isotope": "49Ti", "quadrupole_coupling_size_MHz": 1.77, "highest_NQR_line_MHz": 0.373}, "Ti5": {"Vzz_1e21_V_per_m2": -1.42, "asymmetry": 0.79, "isotope": "49Ti", "quadrupole_coupling_size_MHz": 8.45, "highest_NQR_line_MHz": 1.69}, "Co": {"Vzz_1e21_V_per_m2": 4.19, "asymmetry": 0.0, "isotope": "59Co", "quadrupole_coupling_size_MHz": 42.5, "highest_NQR_line_MHz": 9.11}, "In1": {"Vzz_1e21_V_per_m2": 0.64, "asymmetry": 0.0, "Vzz_axis": "along c", "isotope": "115In", "quadrupole_coupling_size_MHz": 11.9, "highest_NQR_line_MHz": 1.99}, "In2": {"Vzz_1e21_V_per_m2": 2.1, "asymmetry": 0.0, "Vzz_axis": "along c", "isotope": "115In", "quadrupole_coupling_size_MHz": 39.3, "highest_NQR_line_MHz": 6.55}}}, "structure": {"cell": {"a": 4.328, "c": 15.274}, "sites": [["Ti", "1a", 0, 0, 0], ["Ti", "1b", 0, 0, 0.5], ["Ti", "2g", 0, 0, 0.2337], ["Ti", "4i", 0, 0.5, 0.1058], ["Ti", "4i", 0, 0.5, 0.3673], ["Co", "1c", 0.5, 0.5, 0], ["In", "1d", 0.5, 0.5, 0.5], ["In", "2h", 0.5, 0.5, 0.2367]], "relaxed_in": "r²SCAN", "starting_structure": "a calculated one from the Alexandria database"}, "ground_state": {"method": "r²SCAN", "program": "dft", "energy_above_hull_meV_per_atom": 52, "magnetic_order": "ferrimagnetic"}, "notes_on_the_results": {"notes": ["By Löwdin's projections, In1's p orbital along the axis of Vzz holds 0.97 electrons, and the two across it 1.03 each on average; In2's p orbital along the axis of Vzz holds 0.99 electrons, and the two across it 1.03 each on average. These counts move charge from anions to cations, so they compare only between sites with like neighbours, and to about 0.03 electron. In our tests an imbalance of under 0.2 electron followed the gradient poorly.", "At Ti1, Ti2, Ti3, Ti4, Ti5 and Co, a coarser mesh of k-points may change the gradient by up to a quarter, or by 0.04 × 10²¹ V/m² where it is small."]}, "run_times": {"this_property": ["r²SCAN single point with electric field gradients, 2 runs (16 atoms, spin-polarised): 34 s (324 k-points) and 76 s (726 k-points) on 16 vCPUs (AMD EPYC).", "r²SCAN single point (16 atoms, 324 k-points, spin-polarised): 91 s on 16 vCPUs (Intel Xeon).", "Together these used 54 vCPU-minutes."]}}